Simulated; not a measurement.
{"formula": "ScMg2Au", "space_group": "P4mm", "property": "orbital make-up of the electronic states", "method": {"name": "r²SCAN, with Löwdin's projections of the states", "program": "our DFT code", "known_error": "In our tests on 61 crystals, our DFT code and VASP agreed within 0.05 eV on a centre and 1 point on a share nine times in ten, but another choice of orbitals often changes a share by 10 to 60% of itself, and typically moves a centre by 0.1 eV, or by 0.3 for an early metal's d and 0.7 for a metal's p."}, "notes": ["Our DFT code projects the states on free atoms' orbitals, made orthogonal by Löwdin's method, and our own script averages over energy, so counts and shares are approximate.", "A shell's centre is the mean energy of the middle 80% of its filled states, over all its element's atoms, and its marks are the means around their 10% and 90% points. Its count includes its share of the bonds, so a formally empty shell has one too.", "Energies are from the Fermi level, and states are counted down to −12 eV, or −17 for Sc 3d. A shell may have gaps between its marks, so its centre is a mean and needn't be a level. Weight in a distant band can pull a mark far out, and the centre too.", "Densities of states are of both spins, and are converged to about 5%, except beside narrow peaks and in dips. Those at the Fermi level are averaged over about 0.1 eV, so beside a steep edge they take in its tail.", "The d shell of Sc is wide enough to take in part of the neighbours' states, so its weight in the filled states and at the Fermi level can be too high.", "These states are calculated without spin–orbit coupling, which would split Au 5d."], "caution": "Some of these results are doubtful; see the notes after them.", "values": {"filled_shells": {"Sc 3d": {"electrons_per_atom": 2.1, "centre_eV": -1.82, "lower_mark_eV": -5.3, "upper_mark_eV": -0.3}, "Au 5d": {"electrons_per_atom": 9.7, "centre_eV": -5.3, "lower_mark_eV": -5.9, "upper_mark_eV": -4.4}}, "states_at_the_fermi_level_per_eV_per_atom": 0.41, "mean_states_per_eV_per_atom_in_ranges_from_the_fermi_level": {"−1.5 to 0 eV": 0.46, "−0.3 to 0 eV": 0.4, "0 to 0.3 eV": 0.49, "0 to 1.5 eV": 0.7}, "shares_at_the_fermi_level_percent": {"Sc 3d": 52, "Au 5d": 3, "the rest": 45}, "states_at_the_fermi_level_per_eV_per_atom_of_its_element": {"Sc 3d": 0.85, "Au 5d": 0.045}}, "structure": {"cell": {"a": 3.45, "c": 6.875}, "sites": [["Sc", "1a", 0, 0, 0], ["Mg", "1a", 0, 0, 0.4472], ["Mg", "1b", 0.5, 0.5, 0.7103], ["Au", "1b", 0.5, 0.5, 0.2148]], "relaxed_in": "r²SCAN", "starting_structure": "a calculated one from the Alexandria database"}, "ground_state": {"method": "r²SCAN", "program": "our DFT code", "energy_above_hull_meV_per_atom": 86, "magnetic_order": "none"}, "notes_on_the_results": {"notes": ["Within 1.5 eV of the Fermi level the density of states, per eV and atom and averaged over about 0.1 eV, is highest (1.24) at +0.95 eV. It stays above half of that from +0.78 to +1.18 eV. Within 1.5 eV of the Fermi level it is lowest (0.40) at −0.15 eV.", "The rest of the states lies in shells that aren't named, such as most elements' outer s, or in no orbital, as between the atoms. At the Fermi level it is so large that the named shells are a poor description. Most metals' empty p shells aren't projected on, so their neighbours' counts and shares take in part of that weight."]}, "run_times": {"this_property": ["Our DFT code, r²SCAN single point with density of states (4 atoms, 500 k-points, 3,610-point k-mesh for the density of states): 53 s on 4 vCPUs (Intel Xeon)."]}}